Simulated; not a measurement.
{"formula": "CaCu3Rh4O12", "space_group": "Im-3", "property": "vacancy", "of": {"defect": "Ca vacancy", "charge": 0}, "method": {"name": "r²SCAN supercell, relaxed in a fixed cell", "program": "dft", "known_error": "In 25 pure metals the vacancy's energy was 0.3 eV from the measured one on average and up to 1.1 eV off; no alloy or metallic compound was checked, and of magnetic compounds only two oxides, whose O vacancies were 0.3 and 0.9 eV too high."}, "notes": ["It is in a ferromagnetic supercell of 80 atoms that repeats every 10.4 Å.", "In the compound the chemical potential of Ca is at most its element's, and wherever it is lower, the vacancy costs less by as much.", "The remaining notes are on the crystal's structure and ground state.", "The measured crystal that matches it was made under high pressure, and may be only metastable at normal pressure.", "r²SCAN binds monovalent Cu in oxides too weakly against divalent Cu and the metal, by about 0.1 eV for each Cu atom in our test against measurement. So it makes Cu₂O unstable against CuO and Cu, though the real one is stable.", "Without a U, r²SCAN can turn an insulating oxide or halide with moments into a metal.", "r²SCAN can give a metal moments that are too large, or that the real one lacks, and can choose the wrong order."], "caution": "Some of these results are doubtful; see the notes after them.", "values": {"formation_energy_with_its_atom_put_in_its_element_eV": 7.07, "the_same_with_no_atom_moved_eV": 7.93, "element_as": "fcc Ca (space group Fm-3m)", "change_of_net_moment_muB": 2.2}, "structure": {"cell": {"a": 7.387}, "sites": [["Ca", "2a", 0, 0, 0], ["Cu", "6b", 0, 0.5, 0.5], ["Rh", "8c", 0.25, 0.25, 0.25], ["O", "24g", 0, 0.1672, 0.3108]], "relaxed_in": "r²SCAN", "starting_structure": "a measured one from the Crystallography Open Database"}, "ground_state": {"method": "r²SCAN", "program": "dft", "energy_above_hull_meV_per_atom": 9, "magnetic_order": "ferromagnetic"}, "notes_on_the_results": {"notes": ["Another defect let the crystal relax to a form that is 3 meV per atom lower, so the crystal may be unstable, though in a metal so small a gain may come from the sampling of k-points.", "Relaxing moves the nearest atoms: 12 O by 0.12 Å outwards.", "A learned potential (PET-OMat) gave DFT its first guess, and found no other low minimum by pushing the atoms around this vacancy.", "The remaining notes are on the crystal's structure and ground state.", "The Rh ions lie on a symmetry axis and, by a rough count from the net moment, may have their d level partly filled. Uniform strains that split it led to no clearly lower state, but no run started from a Jahn–Teller distortion that alternates from ion to ion. So r²SCAN could have missed a gap that needs such a distortion, or an order of the orbitals or charges."]}, "run_times": {"this_property": ["The learned potential PET-OMat, relaxations of a supercell with a vacancy (79 atoms, 1 defect position): 92 s on 16 vCPUs (AMD EPYC).", "r²SCAN relaxation in a fixed cell, 2 runs (3×3×3 k-mesh, spin-polarised): 27 s (79 atoms, 4 steps) and 37 s (80 atoms, 5 steps) on 16 vCPUs (AMD EPYC).", "r²SCAN single point, 3 runs (spin-polarised): from 16 s (20 atoms, 864 k-points) to 1.7 min (79 atoms, 6×6×6 k-mesh) on 16 vCPUs (AMD EPYC), summing to 2.3 min.", "r²SCAN single point (20 atoms, 108 k-points, spin-polarised): 18 s on 4 vCPUs (AMD EPYC).", "Together these used 80 vCPU-minutes.", "Its runs, timed or not, include those on the perfect crystal, but not any shared ones behind its element's energy."]}}